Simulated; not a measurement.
{"formula": "Li4HgAs2", "space_group": "R-3m", "property": "orbital make-up of the electronic states", "method": {"name": "r²SCAN, with Löwdin's projections of the states", "program": "our DFT code", "known_error": "In our tests on 61 crystals, our DFT code and VASP agreed within 0.05 eV on a centre and 1 point on a share nine times in ten, but another choice of orbitals often changes a share by 10 to 60% of itself, and typically moves a centre by 0.1 eV, or by 0.3 for an early metal's d and 0.7 for a metal's p."}, "notes": ["Our DFT code projects the states on free atoms' orbitals, made orthogonal by Löwdin's method, and our own script averages over energy, so counts and shares are approximate.", "A shell's centre is the mean energy of the middle 80% of its filled states, over all its element's atoms, and its marks are the means around their 10% and 90% points. Its count includes its share of the bonds, so a formally empty shell has one too.", "Energies are from the valence-band top, and states are counted down to −17 eV. A shell may have gaps between its marks, so its centre is a mean and needn't be a level. Weight in a distant band can pull a mark far out, and the centre too.", "The shares of the highest filled and the lowest empty state are means over any states that are degenerate with them. Those within 0.3 eV can differ, since a flatter band nearby can outweigh that state.", "These states are calculated without spin–orbit coupling, which would split Hg 5d.", "The remaining notes are on the crystal's structure and ground state.", "With spin–orbit coupling a gap in r²SCAN is usually too narrow, so it needn't be nearer the real one than the gap without."], "caution": "Some of these results are doubtful; see the notes after them.", "values": {"filled_shells": {"Hg 5d": {"electrons_per_atom": 9.9, "centre_eV": -7.43, "lower_mark_eV": -7.9, "upper_mark_eV": -7.2}, "As 4s": {"electrons_per_atom": 1.7, "centre_eV": -10.25, "lower_mark_eV": -11.1, "upper_mark_eV": -6.8}, "As 4p": {"electrons_per_atom": 4.7, "centre_eV": -1.81, "lower_mark_eV": -3.8, "upper_mark_eV": -0.8}}, "shares_within_0.3_eV_of_the_valence_band_top_percent": {"As 4p": 94, "Hg 5d": 2, "the rest": 3}, "shares_within_0.3_eV_of_the_conduction_band_bottom_percent": {"As 4p": 13, "As 4s": 1, "the rest": 86}, "shares_of_the_highest_filled_state_percent": {"As 4p": 96, "Hg 5d": 2, "the rest": 2}, "shares_of_the_lowest_empty_state_percent": {"As 4p": 13, "As 4s": 1, "the rest": 86}}, "structure": {"cell": {"a": 4.492, "c": 25.048}, "sites": [["Li", "6c", 0, 0, 0.2062], ["Li", "6c", 0, 0, 0.4181], ["Hg", "3a", 0, 0, 0], ["As", "6c", 0, 0, 0.0993]], "relaxed_in": "r²SCAN", "starting_structure": "a calculated one, made by putting other elements into a structure from the Materials Project or the Crystallography Open Database and relaxing it with the learned potential PET-OMat"}, "ground_state": {"method": "r²SCAN", "program": "our DFT code", "energy_above_hull_meV_per_atom": 1, "magnetic_order": "none"}, "notes_on_the_results": {"notes": ["The rest of the states lies in shells that aren't named, such as most elements' outer s, or in no orbital, as between the atoms. At the conduction-band bottom it is so large that the named shells are a poor description. Most metals' empty p shells aren't projected on, so their neighbours' counts and shares take in part of that weight.", "The remaining notes are on the crystal's structure and ground state.", "Without spin–orbit coupling, a narrow gap in r²SCAN of a compound of Sb, Te, Hg or Tl can be too wide as well as too narrow."]}, "run_times": {"this_property": ["Our DFT code, r²SCAN single point with density of states (7 atoms, 8×8×8 k-mesh, 15×15×15 k-mesh for the density of states): 20 s on 16 vCPUs (Intel Xeon)."]}}